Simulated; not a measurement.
{"formula": "RuSb2", "space_group": "Pnnm", "property": "the gap in a hybrid that is tuned to an exact condition in this crystal", "method": {"name": "an optimally tuned hybrid, starting from the crystal as relaxed in r²SCAN", "program": "Our DFT code; Quantum ESPRESSO 7.5 and the patched development version 8.0dev_s227 for the tuning; Wannier90 4.0.3", "run_in": "an optimally tuned hybrid", "in_general": "It is a PBE-based variant of Wing et al.'s hybrid (arXiv:2012.03278). Exact exchange has a share 1/ε∞ at long range. At short range it is tuned until removing an electron from a valence Wannier function costs its level's depth. Elements beyond Ni bring spin–orbit coupling. On 16 simple solids' measured cells, ours missed measured gaps by 0.13 eV on average, 0.4 at worst, allowing for omitted zero-point motion. Quantum ESPRESSO gives the energies, Wannier90 the function, pydefect the images' term and our DFT code the bands. Our own scripts find the share and the function's level and spread, and take spin–orbit coupling and off-mesh edges from a simpler hybrid."}, "notes": ["The crystal as relaxed in r²SCAN was calculated, with no atom moved, in a hybrid based on PBE whose share of exact exchange changes smoothly with the distance between electrons, from one value to another, and is half-way at 1.3 Å. That distance, set by a range parameter of 0.2 per bohr, is held fixed. Quantum ESPRESSO and Wannier90 tuned the share, and our DFT code gave the bands."], "caution": "Some of these results are doubtful; see the notes after them.", "values": {"band_gap_by_the_optimally_tuned_hybrid_in_eV": null, "excess_of_the_least_direct_gap_over_the_band_gap_by_the_optimally_tuned_hybrid_in_eV": null, "tuned_share_of_exact_exchange_at_short_range_in_%": 16.2, "spread_of_the_Wannier_function_that_it's_tuned_on_in_Å²": 5.93}, "structure": {"cell": {"a": 5.979, "b": 6.714, "c": 3.214}, "sites": [["Ru", "2a", 0, 0, 0], ["Sb", "4g", 0.1825, 0.3588, 0]], "relaxed_in": "r²SCAN", "starting_structure": "a measured one from the Crystallography Open Database"}, "notes_on_the_results": {"notes": ["At long range the share is 4.6%, the inverse of the electronic permittivity, which by perturbation theory in r²SCAN is 21.6, the mean of the principal values 17.6, 20.9 and 26.4. One share is a rough description of screening that differs so much by direction.", "The share at short range was tuned on a Wannier function of the topmost isolated valence bands (7 per formula unit). Of the functions nearest to Sb, which make up 58% of the levels near the valence top, it had the highest mean level in a first trial. Its centre is 1.44 Å from Sb and 1.45 Å from another Sb, and its spread is 5.93 Å². The functions nearest to Ru make up 42%, and tuning on one of them could move the gap by a few tenths of an eV or more.", "In exact theory, taking an electron out of the highest filled level costs just that level's depth. A solid's bands are too spread out to show whether a hybrid obeys this, so it is asked of the function. In a cell of 36 atoms, with 0.11 eV added for the hole's periodic images, taking the electron out cost 0.01 eV less than the depth at a share of 17%, and 0.05 eV less than the depth at a share of 22%. A straight line through those gives the tuned share, 16.2%. An error of a tenth in the images' term would move that by 1.1 points.", "Band gap in the tuned hybrid, without spin–orbit coupling: 0.30 eV, indirect, from the zone-boundary point k = (0.5, 0.5, 0.5) to a point near k = (0, 0, 0.28). The least direct gap is 0.72 eV, at a point near k = (0, 0.29, 0.26). Here k is in the reciprocal axes of the conventional cell.", "The gap with the coupling isn't given. The coupling leaves r²SCAN with a gap of only 0.18 eV, so this calculation can't rule out that it inverts the bands, which this hybrid would misjudge."]}, "run_times": {"this_calculation": ["Our DFT code, r²SCAN DFPT permittivity and Born charges with their ground state (6 atoms, 300 k-points, 1,600-point k-mesh for the field's response in a reduced basis): 92 s on 16 vCPUs (AMD EPYC).", "pydefect, image-charge correction: 2 s on 4 vCPUs (AMD EPYC).", "Our DFT code, PBE-based global hybrid single point (6 atoms, 108 k-points): 21 s on 16 vCPUs (AMD EPYC).", "Our DFT code, PBE-based global hybrid single point with band energies, 3 runs (6 atoms, 108 k-points): from 87 s (bands at 7 k-points) to 94 s (bands at 9 k-points) on 16 vCPUs (AMD EPYC), summing to 4.6 min.", "Our DFT code, range-separated hybrid single point (6 atoms, 108 k-points): 32 s on 16 vCPUs (AMD EPYC).", "Our DFT code, r²SCAN+SOC single point with band energies (6 atoms, 90 k-points, with a search for the band edges over many further k-points): 70 s on 16 vCPUs (AMD EPYC)."]}}